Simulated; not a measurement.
{"formula": "Ni3PtN", "space_group": "Pm-3m", "property": "magnetic ordering temperature, exchange couplings and magnons", "method": {"name": "r²SCAN linear response, with a classical Monte Carlo", "program": "The DFT code and UppASD 6.0.2"}, "notes": ["The spins are turned slightly, with all the electrons free to relax, and the energy is mapped on E = −Σ J e·e over pairs of unit vectors, so a positive J favours parallel spins.", "The model leaves out anisotropy, which can hold a collinear order against a small gain.", "The Curie–Weiss temperature is much rougher than an ordering temperature, and can have the wrong sign where couplings compete.", "A coupling's neighbours are the number of such pairs that an atom of its first site has, on average.", "The values leave out spin–orbit coupling."], "caution": "Some of these results are doubtful; see the notes after them.", "structure": {"cell": {"a": 3.772}, "sites": [["Ni", "3c", 0, 0.5, 0.5], ["Pt", "1a", 0, 0, 0], ["N", "1b", 0.5, 0.5, 0.5]], "relaxed_in": "r²SCAN", "starting_structure": "a calculated one from the Alexandria database"}, "values": {"curie_temperature_K": null, "mean_field_temperature_K": null, "curie_weiss_temperature_K": 128, "model_keeps_the_order": false, "magnon_bandwidth_meV": null, "mean_spins_with_what_they_induce_μB": {"Ni": 0.46, "Pt": 0.2}, "chief_couplings": [{"pair": "Ni–Ni", "distance_Å": 2.67, "neighbours": 8, "J_meV": 0.53}, {"pair": "Ni–Ni", "distance_Å": 3.77, "neighbours": 6, "J_meV": 3.37}, {"pair": "Ni–Ni", "distance_Å": 4.62, "neighbours": 16, "J_meV": -0.27}, {"pair": "Ni–Ni", "distance_Å": 7.06, "neighbours": 32, "J_meV": -0.27}, {"pair": "Ni–Pt", "distance_Å": 2.67, "neighbours": 4, "J_meV": 7.57}, {"pair": "Ni–Pt", "distance_Å": 8.0, "neighbours": 4, "J_meV": -1.01}, {"pair": "Ni–Pt", "distance_Å": 8.0, "neighbours": 8, "J_meV": 0.08}, {"pair": "Pt–Pt", "distance_Å": 3.77, "neighbours": 6, "J_meV": 1.62}]}, "ground_state": {"method": "r²SCAN", "program": "dft", "energy_above_hull_meV_per_atom": 42, "magnetic_order": "ferromagnetic"}, "notes_on_the_results": {"notes": ["In this calculation it is a metal.", "All of one atom's couplings add up to: Ni +37.0, Pt +99.9 meV. The model fades them out between 12 and 24 Å, and each sum is of the faded ones, though the chief couplings are given whole.", "Cooled in UppASD, the model ends in a spiral with a period of about 34 Å, 0.04 meV per spin below this order. That gain is 0.1% of the cooled state's energy. In that state the Ni–Pt pairs at 2.67 Å that are parallel in this order have a mean cosine of +0.96, and the Ni–Pt pairs at 8.00 Å that are parallel in this order have a mean cosine of +0.67.", "In a classical Monte Carlo (UppASD) the cooled state orders at 136 K, against 241 K in mean field. Since that state isn't the collinear order that was calculated, neither of its temperatures is given as a value. Couplings from small turns may not hold so far from the calculated order, so they suggest only that turning some spins would lower it. Moments this small change their size as they turn, which the model leaves out, so the temperatures may be wrong by a factor of two or more.", "The response is on a k-mesh of 1,458 points, with a smearing of 0.1 eV.", "A metal's distant couplings converge slowly. In our test on 142 metals of up to 16 atoms, by the force theorem, a k-mesh 1.5 times as fine, with the couplings faded out by 36 Å, changed the mean-field temperature by a median 1%. It changed those stiffnesses and magnon speeds that we would give as values by a median 3%, and one in ten by over 14%, and it reversed the order's stability against small turns in 9 of the metals.", "The remaining notes are on the crystal's structure and ground state.", "DFT often gives a metal weak moments that the real one lacks, so this one's may not be real."]}, "run_times": {"this_property": ["r²SCAN single point (5 atoms, 256 k-points, spin-polarised, light settings): 8 s on 4 vCPUs (Intel Xeon).", "r²SCAN single point with exchange couplings (5 atoms, 1,458 k-points, spin-polarised): 6.8 min on 4 vCPUs (Intel Xeon).", "UppASD, classical Heisenberg Monte Carlo temperature scan with the model's ground state (4 spins and 8,424 couplings per cell, supercells of some thousands of spins): 24 min on 4 vCPUs (AMD EPYC).", "Together these used 2.1 vCPU-hours."]}}